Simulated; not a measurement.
{"formula": "PtSn3S8", "space_group": "R-3m", "property": "relaxed structure and formation energy", "method": {"name": "r²SCAN+rVV10", "program": "dft", "known_error": "On layered crystals in our tests, it missed measured formation enthalpies by 0.08 eV per atom and volumes by 1.9% on average. Its competing phases and elements may have used any of our builds. Put on one zero, their energies agreed within 0.13 meV per atom in nine of ten, but about one magnetic run in fifty ended in another state."}, "notes": ["A learned potential took the relaxation's first steps, and DFT finished it. No distortion of lower symmetry was looked for, except any that an order of spins or orbitals brings, so the crystal may be unstable against one.", "The values with spin–orbit coupling rest on a further run, with no atom moved. All the others leave it out.", "The hull is built from a list of measured and predicted phases of these elements, in the same method. Most of those were relaxed by a learned potential and then loosely by DFT, which in a few left the potential's cell as it was.", "In our tests the cohesive energies of 22 transition metals missed by 0.4 eV per atom on average, and a compound carries its elements' errors in proportion.", "A label such as S1 counts that element's sites, in the structure's order.", "The formation energy is relative to fcc Pt, grey Sn and orthorhombic S₈.", "Our list of phases has no other structure of this formula, so none was compared.", "The gap in r²SCAN+rVV10 is typically 20 to 30% too narrow, by our tests."], "structure": {"cell": {"a": 7.252, "c": 17.768}, "sites": [["Pt", "3a", 0, 0, 0], ["Sn", "9e", 0.5, 0, 0], ["S", "6c", 0, 0, 0.2502], ["S", "18h", 0.1565, 0.8435, 0.0778]], "relaxed_in": "r²SCAN+rVV10", "before_relaxation": {"source": "a calculated one from the Alexandria database", "space_group": "R-3m", "cell": {"a": 7.33, "c": 20.036}, "sites": [["Pt", "3a", 0, 0, 0], ["Sn", "9e", 0.5, 0, 0], ["S", "6c", 0, 0, 0.2585], ["S", "18h", 0.1557, 0.8443, 0.0693]]}}, "values": {"formation_energy_eV_per_atom": -0.509, "energy_above_hull_meV_per_atom": 15, "cohesive_energy_eV_per_atom": 3.94, "band_gap_eV": 1.14, "gap_is_direct": false, "least_direct_gap_eV": 1.4, "density_g_per_cm3": 4.97, "volume_Å3_per_atom": 22.48, "magnetic_order": "none", "formation_energy_with_spin_orbit_eV_per_atom": -0.506, "band_gap_with_spin_orbit_eV": 1.18, "least_direct_gap_with_spin_orbit_eV": 1.36, "dimensions_of_bonding": 2, "is_polar": false, "nearest_neighbours_Å": {"Pt–S": 2.4, "Sn–S": 2.56}, "neighbours": {"Pt": "6 S at 2.40 Å [PtS₆ octahedron]", "Sn": "6 S at 2.56 Å [SnS₆ octahedron, angles 83 to 97°]", "S1": "3 Sn at 2.56 Å", "S2": "1 Pt at 2.40 Å and 2 Sn at 2.56 Å"}, "shortest_distances_of_other_pairs_Å": {"Pt–Sn": 3.63, "Sn–Sn": 3.63}, "lowest_mixture_of_other_formulas": [{"formula": "PtSn2S6", "space_group": "P-31m", "share_of_atoms": 0.75, "formation_energy_eV_per_atom": -0.524, "structure_is_from": "our own calculations"}, {"formula": "SnS2", "space_group": "P-3m1", "share_of_atoms": 0.25, "formation_energy_eV_per_atom": -0.521, "structure_is_from": "the Materials Project"}], "energy_above_that_mixture_meV_per_atom": 15}, "notes_on_the_results": {"notes": ["Through its 6 S, Pt shares edges with 6 Sn. Through its 6 S, Sn shares edges with 2 Pt and 4 Sn.", "The strongest bonds, judged by their lengths, form layers, and the shortest contact between those is S–S at 3.64 Å.", "No moments survive from a start with parallel spins.", "The band gap is indirect, from Γ to the zone-boundary point k = (0, 0.5, 1). The least direct gap lies at Γ. Here k is in the reciprocal axes of the conventional cell."]}, "run_times": {"relaxation_and_ground_state": ["The learned potential PET-MAD, first guess at the structure, which DFT may not use (12 atoms): 12 s on 4 vCPUs (AMD EPYC).", "r²SCAN+rVV10 single point, 2 runs (12 atoms): 5 s (3×3×3 k-mesh) and 11 s (50 k-points, spin-polarised) on 4 vCPUs (AMD EPYC).", "r²SCAN+rVV10 relaxation (12 atoms, 50 k-points, 7 steps): 19 s on 4 vCPUs (AMD EPYC).", "r²SCAN+rVV10 relaxation (12 atoms, 5×5×5 k-mesh, 2 steps): 6 s on 16 vCPUs (AMD EPYC).", "r²SCAN+rVV10 single point with band energies, 2 runs (12 atoms, 50 k-points): 10 s (bands at 33 k-points) and 13 s (bands at 8 k-points) on 4 vCPUs (AMD EPYC).", "r²SCAN+rVV10+SOC single point with band energies (12 atoms, 3×3×3 k-mesh, bands at 9 k-points): 12 s on 16 vCPUs (AMD EPYC).", "Together these used 9.5 vCPU-minutes."]}}